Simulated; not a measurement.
{"step": "Me-amd* → CH3NC(CH3)NCH2* + H*", "abbreviations": {"Me-amd": "N,N'-dimethylacetamidinate, C4H9N2"}, "face": "CoSi(100)", "about": "Part of a network of reactions for the thermal atomic layer deposition of CoSi on itself. The slab was cut from the crystal at rev-vdW-DF2's lattice (a = 4.419 Å), and is 7.5 Å thick, with its lowest 50% of atoms held and Co and Si outermost. In rev-vdW-DF2 it had the lowest surface energy, by only 1 to 3%, of 29 endings of 6 low-index faces that aren't polar, each in its smallest cell, at chemical potentials midway between those of the film's equilibria with its two neighbouring solids. In rev-vdW-DF2's tests of this slab with Cl, CO and an adatom, a finer k-mesh than the energies' moved an energy of adsorption by up to 0.008 eV (0.5%), a wider cell (where the site was the same) by 0.005 eV (0.3%), and more held layers by 0.01 eV (0.7%), where the percentages are of those energies' mean size. The clean slab has no moment in rev-vdW-DF2, but r²SCAN+rVV10 has a magnetic state that is 20 meV an atom lower, which isn't used.", "method": "Plane-wave PAW DFT in our DFT code. rev-vdW-DF2 made the structures and vibrations, from starts that learned potentials proposed, and r²SCAN+rVV10, optB88-vdW and RPBE are single points on those structures. optB88-vdW is close kin to rev-vdW-DF2, so their agreement shows little, and RPBE has no dispersion, so it binds large fragments too weakly. A star marks what is adsorbed. Each fragment is alone in its cell on a clean face, where a film that grows is crowded and rough. Energies are electronic, with no zero-point energy unless they say so. The slab is Co48Si48, with its lowest 48 atoms held, in a cell of 1.17 nm² by 25 Å, with a dipole correction. Its k-mesh is 2×2 shifted for structures and 3×3 for energies, which are extrapolated from a Gaussian smearing of 0.2 eV. Each energy had a search for lower electronic states. rev-vdW-DF2's also tested for a magnet, and the other methods have spin only where it found one. Wavenumbers are with the slab held still, so by the reduced mass the stretch of a bond to one of its atoms is too low, by up to about half where that atom is much the lighter. Reactants and products are each at their lowest found, and apart, from runs that aren't among those timed here. Atoms count as bonded within 1.22 times the sum of their covalent radii plus 0.1 Å, and hollows of different stacking aren't told apart.", "search": "The learned potential PET-MAD began 18 scans and 40 guesses with the bonds half made, and refined the lowest, which it also tried at 24 other places. Another learned potential climbed from 32 copies of the lowest tops. DFT tried 3 of the lowest paths, and a lower one may exist. Moves between sites and conformers are taken to be faster than the step. One calculator jumped between all these structures, which is the likely cause of any warning on its trajectory's energy.", "known_errors": ["Against 15 barriers of small molecules on Ru, Rh, Ir and NiAl, derived from measurements (three are those of functionals that match molecular beams, one of them RPBE), the mean absolute error was 0.41 eV (46% of the mean size) in rev-vdW-DF2, 0.50 (55%) in r²SCAN+rVV10, 0.35 (39%) in optB88-vdW and 0.16 (18%) in RPBE. On average rev-vdW-DF2 put the 7 from the gas 0.56 eV (77%) too low, the 5 splittings on the surface 0.29 eV (31%) too low and the 3 recombinations 0.28 eV (22%) too high. In rev-vdW-DF2, 29 differences between them of over 0.2 eV (0.87 on average) were 58% off, and 86% had the right sign. So rev-vdW-DF2 missed our pass mark (0.2 eV and 25%, with differences under 50% off and 85% right in sign). RPBE met it. Trends between faces are barely tested. No measured case had a halogen, a precursor or a large ligand, or was on Mo or a silicide.", "A random 162 steps were searched again on PET-MAD alone, about three times as hard and from another seed. In rev-vdW-DF2 its top was over 0.1 eV lower (about 14% of a typical barrier) in 24, and that much higher in 11. Only 10 of the lower ones were converged saddles that lead to the products, and those were at most 0.5 eV lower.", "As a test of the program alone, VASP made r²SCAN+rVV10 single points on the same structures for 1099 steps of smaller fragments without spin. Its barriers differed from our DFT code's by a mean 0.004 eV (0.6% of their mean size), and by at most 0.03."], "outcome": "The top is a saddle that was converged on DFT's forces, with a negative curvature along its mode. DFT relaxations from its two sides gave the structures before and after it. Those could stop at 0.05 eV/Å, so either may be a shelf and no true minimum.", "top_above_the_reactants_eV": {"rev-vdW-DF2": 0.72, "r²SCAN+rVV10": 0.7, "optB88-vdW": 0.8, "RPBE": 0.87, "range": "0.17 eV, 22% of their mean size (0.10 eV without RPBE)"}, "reaction_energy_eV": {"rev-vdW-DF2": 0.39, "r²SCAN+rVV10": 0.42, "optB88-vdW": 0.44, "RPBE": 0.5, "range": "0.11 eV, 25% of their mean size (0.05 eV without RPBE)", "signs": "agree"}, "rates": {"about": "By transition-state theory, at kT/h over the highest in free energy of the top and the two sides, with no tunnelling, diffusion or count of equivalent paths. Where two fragments meet, a constant is per site, and is to be multiplied by both coverages. The adsorbate's atoms vibrate harmonically on a rigid slab, with imaginary modes and those under 50 cm⁻¹ raised to that, which understates the entropy of what is loosely bound.", "°C": [200, 300, 400], "forward": {"rev-vdW-DF2_zero_point_change_to_the_top_eV": -0.15, "rev-vdW-DF2_prefactor_over_the_top_at_300_°C_per_s": "2.9e+12", "log10_rate_constant_per_s": {"rev-vdW-DF2": [6.4, 7.5, 8.3], "r²SCAN+rVV10": [6.6, 7.6, 8.4], "optB88-vdW": [5.5, 6.7, 7.6], "RPBE": [4.8, 6.1, 7.1], "range": [1.8, 1.5, 1.3], "range_without_RPBE": [1.1, 0.9, 0.8]}}, "backward": {"rev-vdW-DF2_zero_point_change_to_the_top_eV": 0.01, "rev-vdW-DF2_prefactor_over_the_top_at_300_°C_per_s": "9.0e+12", "log10_rate_constant_per_s": {"rev-vdW-DF2": [9.4, 10.0, 10.5], "r²SCAN+rVV10": [9.9, 10.5, 10.9], "optB88-vdW": [8.9, 9.7, 10.2], "RPBE": [8.8, 9.6, 10.1], "range": [1.1, 0.9, 0.8], "range_without_RPBE": [1.0, 0.8, 0.7]}}}, "in_rev-vdW-DF2": {"apart": {"Me-amd*": "N to 1 Co; N to 1 Si", "CH3NC(CH3)NCH2*": "C to 1 Co; N to 1 Si; N to 1 Co", "H*": "H to 1 Co and 1 Si"}, "along_the_path": {"before": {"eV_against_the_top_on_the_structures_mesh": -0.71, "parting_C1–H4_Å": 1.1, "bonded": "N to 1 Si; N to 1 Co"}, "top": {"eV_against_the_top_on_the_structures_mesh": 0.0, "parting_C1–H4_Å": 1.7, "bonded": "C to 1 Co; H to 1 Co; N to 1 Si; N to 1 Co"}, "after": {"eV_against_the_top_on_the_structures_mesh": -0.1, "parting_C1–H4_Å": 2.27, "bonded": "C to 1 Co; H to 1 Co and 1 Si; N to 1 Si; N to 1 Co"}}, "at_the_top": {"bonds_to_the_slab_Å": {"C1–Co(s)": [2.12], "H4–Co(s)": [1.48], "N5–Si(s)": [1.79], "N11–Co(s)": [1.93]}, "own_bonds_Å": {"C1–N5": 1.45, "N5–C6": 1.36, "C6–C7": 1.5, "C6–N11": 1.33, "N11–C12": 1.47}, "bader_charge_e": -0.85, "bader_charges_e": {"C1": 0.2, "N5": -1.41, "C6": 1.0, "C7": 0.02, "N11": -1.08, "C12": 0.32}, "work_function_eV": {"clean": 4.79, "with_it": 3.8}, "d_band_centre_of_the_bonded_atoms_when_clean_eV": -1.05, "largest_move_of_a_slab_atom_Å": 0.17, "wavenumbers_cm-1": "603i 44 103 114 132 170 177 240 256 317 329 348 394 478 539 567 656 762 865 979 1006 1014 1076 1095 1126 1155 1210 1351 1372 1385 1415 1421 1435 1445 1456 1493 2031 2902 2944 2951 2973 3000 3012 3035 3052", "structure_Å": "C1 0.00 0.00 2.01; H2 -1.04 -0.33 2.14; H3 0.29 0.58 2.90; H4 0.31 1.53 1.33; N5 0.91 -1.11 1.78; C6 1.99 -1.41 2.55; C7 1.97 -1.05 4.01; H8 0.95 -0.82 4.34; H9 2.34 -1.89 4.61; H10 2.61 -0.18 4.21; N11 3.02 -2.00 1.97; C12 4.15 -2.39 2.82; H13 4.38 -1.63 3.58; H14 3.95 -3.35 3.33; H15 5.04 -2.53 2.19; Co(s) -0.06 0.86 0.07; Si(s) 1.01 -1.36 0.01; Co(s) 3.13 -2.37 0.08"}}, "run_times": ["a search for a fragment's poses with the learned potential PET-MAD (111 atoms): 1,169 s on 16 vCPUs (AMD EPYC).", "a search for a step's saddles with the learned potential PET-MAD (111 atoms): 614 s on 16 vCPUs (AMD EPYC).", "rev-vdW-DF2 search for a saddle and its ends in our DFT code, with the learned potential PET-MAD choosing the steps, 2 runs (111 atoms): 423 to 3,099 s each on 16 vCPUs (AMD EPYC, Intel Xeon).", "rev-vdW-DF2 relaxation of a slab in our DFT code (96 atoms): 26 s on 16 vCPUs (AMD EPYC).", "rev-vdW-DF2 single point on a slab in our DFT code, with a search for lower electronic states, 3 runs (96 to 111 atoms): 18 to 787 s each on 16 vCPUs (AMD EPYC, Intel Xeon).", "r²SCAN+rVV10 single point on a slab in our DFT code, with a search for lower electronic states, 2 runs (96 to 111 atoms): 173 to 242 s each on 16 vCPUs (AMD EPYC, Intel Xeon).", "optB88-vdW single point on a slab in our DFT code, with a search for lower electronic states, 2 runs (96 to 111 atoms): 42 to 87 s each on 16 vCPUs (AMD EPYC, Intel Xeon).", "RPBE single point on a slab in our DFT code, with a search for lower electronic states, 2 runs (96 to 111 atoms): 36 to 41 s each on 16 vCPUs (AMD EPYC).", "searches for saddles and their ends with a learned potential, and not DFT (111 atoms): 9 s on one shared H100.", "rev-vdW-DF2 force constants of an adsorbate by finite differences in our DFT code, 3 runs (111 atoms): 596 to 1,799 s each on 16 vCPUs (AMD EPYC, Intel Xeon)."]}